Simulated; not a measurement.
{"formula": "IrTaO4", "space_group": "I4_1md", "property": "lattice thermal conductivity", "of": {"temperature_K": 300}, "method": {"name": "the phonons' Boltzmann equation with three-phonon, four-phonon and isotope scattering, and wave-like tunnelling between branches, on forces from r²SCAN", "program": "The DFT code, phono3py 4.13 and FourPhonon 1.3, with our own scripts for the force constants", "known_error": "In our test of r²SCAN near 300 K on 44 crystals that are bonded in three dimensions, it lay typically 13% above single crystals' measured values and 50% above polycrystals', and one in ten was off by a factor of 2."}, "notes": ["The crystal is taken as perfectly ordered, and any mixing of its elements on one kind of site, as in a solid solution, would usually lower the conductivity, and greatly if their masses differ widely.", "The conductivity is a mean over directions, for the perfect lattice as it is at 0 K, whether or not that survives to this temperature.", "The force constants were fitted to the forces in 118 randomly displaced supercells, with Born charges found by perturbation theory with r²SCAN.", "The strongest bonds set the cubic forces' share, which says little of a loosely held atom.", "The carriers' medians are weighted by the heat that each mode carries, and that of the free path needn't be the product of the other two. These medians follow whichever modes still carry the heat, so more scattering can raise them.", "Branches are counted from the lowest at each wavevector.", "The phonons' mesh has 686 wavevectors, and a listed mode's share of the heat is that of all its equivalent wavevectors together. The modes nearest Γ also stand for the longer waves that the mesh misses, so their shares, and those of the lowest frequencies, depend on the mesh.", "Tunnelling between branches is in the conductivity, and is left out of the shares of the heat and of the medians.", "The grains' walls are taken to scatter every phonon. The values by axis within one grain have the bulk crystal's tunnelling.", "Wavevectors q are in the reciprocal axes of the conventional cell.", "The values leave out spin–orbit coupling.", "The remaining notes are on the crystal's structure and ground state.", "In our tests on compounds of Rh, Ir, Pd, Pt or Au with oxygen or a halogen, the gap in r²SCAN was typically 30 to 50% narrower than HSE06's, which may itself be too wide.", "With spin–orbit coupling a gap in r²SCAN is usually too narrow, so it needn't be nearer the real one than the gap without."], "values": {"conductivity_W_per_m_K": 14, "conductivity_by_axis_W_per_m_K": {"a": 14, "b": 14, "c": 12}, "isotopically_pure_conductivity_W_per_m_K": 14, "conductivity_in_100_nm_grains_W_per_m_K": 7.4, "conductivity_by_axis_within_one_100_nm_grain_W_per_m_K": {"a": 7.6, "b": 7.6, "c": 7.0}, "frequency_below_which_heat_is_carried_in_100_nm_grains_cm-1": {"50%": 104, "90%": 253}, "percent_of_heat_by_the_lowest_three_branches_in_100_nm_grains": 51, "lattice_thermal_diffusivity_mm2_per_s": 5.1, "isochoric_heat_capacity_MJ_per_m3_K": 2.68, "heat_carriers": {"median_free_path_nm": 82, "median_speed_km_per_s": 2.8, "median_lifetime_ps": 21, "percent_of_heat_capacity_that_carries_half_the_heat": 0.8}, "frequency_below_which_heat_is_carried_cm-1": {"50%": 59, "90%": 184}, "percent_of_heat_by_frequency_cm-1": {"0 to 50": 36, "50 to 100": 33, "100 to 150": 16, "150 to 200": 7, "200 to 250": 2, "250 to 300": 3, "over 300": 3}, "percent_of_heat_by_branch": {"1": 28, "2": 25, "3": 18, "4": 6, "5": 5, "6": 3, "7 to 36": 16}, "modes_that_carry_the_most_heat": [{"branch": 1, "at": "q = (1/7, 0, 0)", "equivalent_wavevectors": 4, "frequency_cm-1": 13, "speed_km_per_s": 1.8, "lifetime_ps": 790, "percent_of_heat": 6.2}, {"branch": 2, "at": "q = (1/7, 0, 0)", "equivalent_wavevectors": 4, "frequency_cm-1": 21, "speed_km_per_s": 2.9, "lifetime_ps": 270, "percent_of_heat": 5.2}, {"branch": 1, "at": "q = (1/7, 0, 1/7)", "equivalent_wavevectors": 8, "frequency_cm-1": 27, "speed_km_per_s": 2.7, "lifetime_ps": 120, "percent_of_heat": 3.9}, {"branch": 3, "at": "q = (1/7, 0, 0)", "equivalent_wavevectors": 4, "frequency_cm-1": 50, "speed_km_per_s": 7.0, "lifetime_ps": 31, "percent_of_heat": 3.5}, {"branch": 3, "at": "q = (1/7, 0, 1/7)", "equivalent_wavevectors": 8, "frequency_cm-1": 66, "speed_km_per_s": 6.1, "lifetime_ps": 21, "percent_of_heat": 3.4}, {"branch": 2, "at": "q = (2/7, 1/7, 0)", "equivalent_wavevectors": 8, "frequency_cm-1": 56, "speed_km_per_s": 6.0, "lifetime_ps": 25, "percent_of_heat": 2.9}, {"branch": 3, "at": "q = (1/7, 1/7, 0)", "equivalent_wavevectors": 4, "frequency_cm-1": 54, "speed_km_per_s": 5.3, "lifetime_ps": 42, "percent_of_heat": 2.5}, {"branch": 2, "at": "q = (2/7, 1/7, 1/7)", "equivalent_wavevectors": 16, "frequency_cm-1": 66, "speed_km_per_s": 4.7, "lifetime_ps": 17, "percent_of_heat": 2.4}], "heat_capacity_weighted_anharmonic_linewidth_percent_of_frequency": 1.2, "cubic_forces_at_classical_thermal_displacements_percent_of_harmonic": 14, "four_phonon_percent_of_heat_carrying_phonons_scattering": 5, "tunnelling_percent_of_conductivity": 3}, "structure": {"cell": {"a": 6.756, "c": 5.97}, "sites": [["Ir", "4a", 0, 0, 0], ["Ta", "4a", 0, 0, 0.4809], ["O", "8b", 0, 0.1978, 0.7387], ["O", "8b", 0, 0.2054, 0.2591]], "relaxed_in": "r²SCAN", "starting_structure": "a calculated one from the Alexandria database"}, "ground_state": {"method": "r²SCAN", "program": "dft", "energy_above_hull_meV_per_atom": 95, "magnetic_order": "none"}, "notes_on_the_results": {"notes": ["The conductivity would be 7% higher without four-phonon scattering, and 1% higher in the relaxation-time approximation.", "Our own correction for the longest sound waves, which phono3py's mesh samples poorly, gives 15% of the conductivity.", "Tunnelling isn't calculated again for the mean values without four-phonon scattering, with one isotope of each element and in grains, but is held at 0.44 W/(m K).", "By the fitted force constants, the lowest optical mode at Γ is 119 cm⁻¹, moving the atoms mostly perpendicular to c, with 45% of its kinetic energy on Ir, 43% on Ta and 12% on O; and the lowest mode of the waves that double the cell, at q = (1/2, 1/2, 0), is 64 cm⁻¹, with 71% of its kinetic energy on Ta and 22% on Ir.", "A separate calculation of its harmonic spectrum, by frozen waves, found no imaginary mode at its own wavevectors."]}, "run_times": {"this_property": ["Drawing of randomly displaced supercells: 2 s on 4 vCPUs (Intel Xeon).", "r²SCAN single point, 82 runs: from 9 s (48 atoms, 12 k-points) to 37 s (60 atoms, 9 k-points) on 16 vCPUs (AMD EPYC), summing to 19 min.", "r²SCAN single point, 40 runs: from 20 s (36 atoms, 12 k-points) to 51 s (48 atoms, 9 k-points) on 4 vCPUs (AMD EPYC), summing to 19 min.", "r²SCAN DFPT permittivity and Born charges with their ground state (12 atoms, 192 k-points, further k-points of its own for the field's response): 19 s on 16 vCPUs (AMD EPYC).", "phono3py and FourPhonon, phonon Boltzmann transport with three-phonon scattering and randomly sampled four-phonon processes, after a fit of force constants to given forces (12 atoms, 686 three-phonon q-points): 4.0 min on 16 vCPUs (AMD EPYC).", "Together these used 7.5 vCPU-hours."]}}